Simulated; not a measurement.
{"formula": "Hf3Co2Au", "space_group": "P4/mmm", "property": "magnetic ground state among collinear orders", "method": {"name": "r²SCAN", "program": "dft", "known_error": "On metals of V to Ni other than oxides and halides in our tests, it told rightly whether a magnet has a net moment or is an antiferromagnet in 82 of 96, made strong magnets' net moments 14% too large on average, and gave moments to 13 of 22 that have no magnetic order. Its competing phases and elements may have used any of our builds. Put on one zero, their energies agreed within 0.13 meV per atom in nine of ten, but about one magnetic run in fifty ended in another state."}, "notes": ["The moments are spins alone, and a site's is that within a sphere whose radius is about 0.4 of its atom's shortest bond.", "A label such as Hf1 counts that element's sites, in the structure's order.", "The values with spin–orbit coupling rest on a further run, with no atom moved and the spins started along c. All the others leave it out.", "r²SCAN puts the magnetic metals Cr, Fe and Co too low in energy beside many of their compounds, so one that has been made can seem unstable, most of all where that element is among its competing phases.", "Plain r²SCAN's moments in the antiferromagnetic metals that we tested were about right where the measured ones are large, but 1 to 2 μB too high where those are about 2 μB or less. Plain r²SCAN also gives moments, small or large, to many metals that have no magnetic order."], "caution": "Some of these results are doubtful; see the notes after them.", "structure": {"cell": {"a": 3.188, "c": 10.085}, "sites": [["Hf", "1a", 0, 0, 0], ["Hf", "2g", 0, 0, 0.3127], ["Co", "2h", 0.5, 0.5, 0.1564], ["Au", "1d", 0.5, 0.5, 0.5]], "relaxed_in": "r²SCAN", "starting_structure": "a calculated one from the Alexandria database"}, "values": {"magnetic_order": "antiferromagnetic", "kind_of_order_is_decided_in_this_method": false, "net_moment_μB_per_formula_unit": 0.0, "site_moments_μB": {"Hf1": [0.16, -0.16], "Hf2": [0.05, -0.05], "Co": [1.52, -1.52]}, "with_spin_orbit": {"sizes_of_spin_moments_μB": {"Hf": {"from": 0.05, "to": 0.16}, "Co": 1.52}}, "without_it_on_the_same_k_points": {"sizes_of_spin_moments_μB": {"Hf": {"from": 0.05, "to": 0.16}, "Co": 1.52}}, "list_of_orders": [{"order": "the ground state's order (spins opposed in none of the Co–Co pairs at 3.18 Å, none at 4.49 Å and all at 6.97 Å)", "energy_meV_per_magnetic_atom": -3.3}, {"order": "parallel spins", "energy_meV_per_magnetic_atom": 0}, {"order": "spins opposed in 1/5 of the Co–Co pairs at 3.18 Å, 3/8 at 4.49 Å and none at 6.97 Å", "energy_meV_per_magnetic_atom": 19.7}, {"order": "spins opposed in 1/5 of the Co–Co pairs at 3.18 Å, half at 4.49 Å and all at 6.97 Å", "energy_meV_per_magnetic_atom": 20}, {"order": "spins opposed in all of the Co–Co pairs at 3.18 Å, none at 4.49 Å and all at 6.97 Å", "energy_meV_per_magnetic_atom": 81}]}, "ground_state": {"method": "r²SCAN", "program": "dft", "energy_above_hull_meV_per_atom": 59}, "notes_on_the_results": {"notes": ["By their coarse meshes of k-points, the list's energies can be several meV off.", "The magnetic order is undecided, since the lowest states are too close to rank with confidence. One of them has a net moment of 2.0 μB per formula unit, and the values are for another. Spins are parallel out to 6.38 Å, and opposed in all of the Co–Co pairs at 6.93 Å and in none at 7.12 Å. The spins form (001) layers 3.1 to 6.9 Å apart, two up and two down.", "This is the lowest state found from 14 collinear starts. The list's distances and energies, per Co, are from rougher runs with fewer k-points, on the structure relaxed from parallel spins. With the two compared states relaxed and with the full k-points, this state lies 2.5 meV per Co below parallel spins. The list leaves out further states, from +35 up."]}}